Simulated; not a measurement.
{"formula": "LaIn2", "space_group": "Imma", "property": "shifts of the vibrations at Γ with pressure", "method": {"name": "harmonic modes at Γ, from force constants by displacements in r²SCAN, in cells with 2% less and more volume, with the shape and atoms relaxed, in the same magnetic order", "program": "The DFT code, with our own scripts for the modes and their slopes", "known_error": "In our only test on a metal, Sb, the slope was nearly twice the measured one, while in 14 insulators without moments, half of 62 measured slopes, all under 10 cm⁻¹ per GPa, were met within 0.4."}, "notes": ["A Grüneisen parameter is −d ln ν/d ln V, and a slope is that times the frequency over the bulk modulus, both at zero pressure and 0 K.", "Under 50 cm⁻¹ neither a Grüneisen parameter nor a slope counts as a value, since a small error in the forces can change them much.", "In our tests, two codes' Grüneisen parameters differed by up to 0.15 for lines above 170 cm⁻¹, and mostly by up to 0.4 for those from 90 to 150, and none under 90 was compared. For a line near 90 cm⁻¹ that pressure softens fast, they were −5.9 and −4.4.", "In our tests on 20 non-magnetic metals in r²SCAN, 1.5 times the k-points along each axis changed the highest line's Grüneisen parameter by 3% or less in 18, and by 10 and 14% in the other two.", "The k-points can move a metal's low modes far: in our tests a denser mesh raised one by half in one metal, and made a large imaginary one real in another."], "caution": "Some of these results are doubtful; see the notes after them.", "structure": {"cell": {"a": 4.778, "b": 7.75, "c": 9.219}, "sites": [["La", "4e", 0, 0.25, 0.0597], ["In", "8h", 0, 0.0536, 0.6597]], "relaxed_in": "r²SCAN", "starting_structure": "a calculated one from the Materials Project"}, "values": {"highest_mode_slope_cm-1_per_GPa": 4.4, "highest_mode_gruneisen_parameter": 1.6, "least_gruneisen_parameter_of_modes_from_50_cm-1": 1.3, "modes": [{"frequency_cm-1": 48, "symmetry": "B3g", "allowed_in": "Raman", "gruneisen_parameter": null, "slope_cm-1_per_GPa": null, "kinetic_energy_and_motion": "In 100%"}, {"frequency_cm-1": 66, "symmetry": "B1g", "allowed_in": "Raman", "gruneisen_parameter": 1.9, "slope_cm-1_per_GPa": 2.2, "kinetic_energy_and_motion": "In 100%"}, {"frequency_cm-1": 69, "symmetry": "Ag", "allowed_in": "Raman", "gruneisen_parameter": 1.3, "slope_cm-1_per_GPa": 1.6, "kinetic_energy_and_motion": "La 72%, In 28%"}, {"frequency_cm-1": 76, "symmetry": "B3g", "allowed_in": "Raman", "gruneisen_parameter": 1.8, "slope_cm-1_per_GPa": 2.5, "kinetic_energy_and_motion": "In 71%, La 29%"}, {"frequency_cm-1": 83, "symmetry": "B1u", "allowed_in": "infrared", "gruneisen_parameter": 1.9, "slope_cm-1_per_GPa": 2.8, "kinetic_energy_and_motion": "In 67%, La 33%"}, {"frequency_cm-1": 93, "symmetry": "B2u", "allowed_in": "infrared", "gruneisen_parameter": 1.8, "slope_cm-1_per_GPa": 2.9, "kinetic_energy_and_motion": "In 60%, La 40%"}, {"frequency_cm-1": 95, "symmetry": "B2g", "allowed_in": "Raman", "gruneisen_parameter": 1.9, "slope_cm-1_per_GPa": 3.2, "kinetic_energy_and_motion": "La 100%"}, {"frequency_cm-1": 105, "symmetry": "B3u", "allowed_in": "infrared", "gruneisen_parameter": 2.2, "slope_cm-1_per_GPa": 4.1, "kinetic_energy_and_motion": "La 62%, In 38%"}, {"frequency_cm-1": 106, "symmetry": "B1u", "allowed_in": "infrared", "gruneisen_parameter": 1.8, "slope_cm-1_per_GPa": 3.3, "kinetic_energy_and_motion": "In 71%, La 29%"}, {"frequency_cm-1": 119, "symmetry": "B2u", "allowed_in": "infrared", "gruneisen_parameter": 1.7, "slope_cm-1_per_GPa": 3.5, "kinetic_energy_and_motion": "In 77%, La 23%"}, {"frequency_cm-1": 121, "symmetry": "B3g", "allowed_in": "Raman", "gruneisen_parameter": 2.2, "slope_cm-1_per_GPa": 4.8, "kinetic_energy_and_motion": "La 70%, In 30%"}, {"frequency_cm-1": 126, "symmetry": "Ag", "allowed_in": "Raman", "gruneisen_parameter": 1.9, "slope_cm-1_per_GPa": 4.1, "kinetic_energy_and_motion": "In 78%, La 22%"}, {"frequency_cm-1": 140, "symmetry": "Ag", "allowed_in": "Raman", "gruneisen_parameter": 1.8, "slope_cm-1_per_GPa": 4.6, "kinetic_energy_and_motion": "In 94%"}, {"frequency_cm-1": 151, "symmetry": "Au", "allowed_in": "neither Raman nor infrared", "gruneisen_parameter": 1.7, "slope_cm-1_per_GPa": 4.5, "kinetic_energy_and_motion": "In 100%"}, {"frequency_cm-1": 155, "symmetry": "B2g", "allowed_in": "Raman", "gruneisen_parameter": 1.6, "slope_cm-1_per_GPa": 4.4, "kinetic_energy_and_motion": "In 100%"}], "bulk_modulus_GPa": 57, "percent_change_of_axes_for_1_percent_of_volume": {"a": 0.22, "b": 0.35, "c": 0.43}}, "ground_state": {"method": "r²SCAN", "program": "dft", "energy_above_hull_meV_per_atom": 0, "magnetic_order": "ferromagnetic"}, "notes_on_the_results": {"notes": ["If it's really a metal, free electrons largely hide the infrared lines.", "A separate calculation of its harmonic spectrum, by frozen waves, found no imaginary mode at its own wavevectors.", "The remaining notes are on the crystal's structure and ground state.", "Learned potentials relaxed some other structures of this formula and put them higher, and DFT didn't calculate them, so one may still be lower.", "DFT often gives a metal weak moments that the real one lacks, so this one's may not be real."]}, "run_times": {"this_property": ["r²SCAN relaxation in a fixed cell, 6 runs (6 atoms, 576 k-points, spin-polarised): from 19 s (1 step) to 31 s (3 steps) on 16 vCPUs (AMD EPYC), summing to 2.3 min.", "r²SCAN finite-difference Γ-point phonons with their ground state, 3 runs (6 atoms, 576 k-points, spin-polarised): 3.0 to 4.5 min each on 16 vCPUs (AMD EPYC), summing to 12 min.", "Together these used 3.8 vCPU-hours."]}}